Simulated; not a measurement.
{"formula": "KTl2F8", "space_group": "C2/m", "property": "magnetic ground state among collinear orders", "method": {"name": "r²SCAN", "program": "dft", "known_error": "On insulators without a U in our tests, it told rightly whether a magnet has a net moment or is an antiferromagnet in 124 of 135, missed measured ordered moments by 0.4 μB on average, and gave an order to 9 of 22 that really have none. Its competing phases and elements may have used any of our builds. Put on one zero, their energies agreed within 0.13 meV per atom in nine of ten, but about one magnetic run in fifty ended in another state."}, "notes": ["The moments are spins alone, and a site's is that within a sphere whose radius is about 0.4 of its atom's shortest bond.", "A label such as F2 counts that element's sites, in the structure's order.", "The values with spin–orbit coupling rest on a further run, with no atom moved and the spins started along c. All the others leave it out.", "Where the moments lie on non-metals, the gap in r²SCAN can be far narrower than a hybrid functional's."], "caution": "Some of these results are doubtful; see the notes after them.", "values": {"magnetic_order": "ferromagnetic", "kind_of_order_is_decided_in_this_method": false, "net_moment_μB_per_formula_unit": 1.0, "magnetisation_T": 0.076, "site_moments_μB": {"F2": 0.47}, "with_spin_orbit": {"sizes_of_spin_moments_μB": {"F": {"from": 0.0, "to": 0.47}}, "net_spin_moment_μB_per_formula_unit": 1.0}, "without_it_on_the_same_k_points": {"sizes_of_spin_moments_μB": {"F": {"from": 0.0, "to": 0.47}}, "net_spin_moment_μB_per_formula_unit": 1.0}, "list_of_orders": [{"order": "spins opposed in none of the F2–F2 pairs at 2.67 Å, none at 5.89 Å and all at 6.12 Å", "energy_meV_per_magnetic_atom": 0.0}, {"order": "spins opposed in none of the F2–F2 pairs at 2.67 Å, all at 5.89 Å and half at 6.12 Å", "energy_meV_per_magnetic_atom": 0.0}, {"order": "parallel spins", "energy_meV_per_magnetic_atom": 0}, {"order": "spins opposed in all of the F2–F2 pairs at 2.67 Å, none at 5.89 Å and all at 6.12 Å", "energy_meV_per_magnetic_atom": 1.7}]}, "structure": {"cell": {"a": 6.755, "b": 10.896, "c": 4.203, "beta": 95.71}, "sites": [["K", "2a", 0, 0, 0], ["Tl", "4h", 0, 0.3095, 0.5], ["F", "4g", 0, 0.2534, 0], ["F", "4i", 0.4313, 0, 0.1914], ["F", "8j", 0.1983, 0.1345, 0.5352]], "relaxed_in": "r²SCAN", "starting_structure": "a calculated one from the Alexandria database"}, "ground_state": {"method": "r²SCAN", "program": "dft", "energy_above_hull_meV_per_atom": 19}, "notes_on_the_results": {"notes": ["By their coarse meshes of k-points, the list's energies can be several meV off.", "The magnetic order is undecided, since the lowest states are too close to rank with confidence. One of them has opposed spins and no net moment, and the values are for another.", "This is the lowest state found from 14 collinear starts. The list's distances and energies, per magnetic atom, are from rougher runs with fewer k-points, on the structure relaxed from parallel spins. With the full k-points, and relaxed only where that promised a gain, the best other state lies within 0.1 meV per magnetic atom of it. In the rougher runs, an opposed order at +1.7 meV per magnetic atom has a gap in r²SCAN that is 0.24 eV wider than parallel spins'. The list leaves out further states, from +1.7 up. The atoms that count as magnetic here are 1/4 of the F."]}}